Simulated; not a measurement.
{"material": "BaSnO₃/YLuO₃ on LaScO₃(001)", "family": "junctions of perovskite oxides", "design": {"substrate": "LaScO3", "face": "001", "first": "BaSnO3", "second": "YLuO3"}, "junction": "BaSnO₃/YLuO₃ on LaScO₃(001)", "structure": "perovskite", "substrate": "LaScO₃", "face": "(001)", "method": {"program": "dft", "version": "0.2.0 for most permittivities and relaxations of superlattices", "settings": "PAW at 520 eV. Each layer is relaxed in r²SCAN as a strained bulk crystal. Its band edges are those of a dielectric-dependent hybrid, which is PBE0 with its share of exact exchange set once to the inverse of the layer's electronic permittivity in r²SCAN. r²SCAN adds the shifts from a finer k-mesh and from spin–orbit coupling. The potentials at the atoms of an r²SCAN superlattice line up the two layers, whose middles are held while the interfaces relax, and the barriers are the mean of its two interfaces'."}, "check_against_measurements": {"summary": "The barrier for holes was compared with five measured junctions (Schafranek et al., 2011; Treske et al., 2015; Baniecki et al., 2017; Kim et al., 2019; Hoffmann et al., 2026), which are too few for a verdict. Two of the five are photoemission values that their authors think 0.3 and 0.4 eV too small, and two more junctions were left out since laboratories disagree. Its mean error was 0.58 eV in a value, more than the measured values' mean size of 0.34 eV, and 0.43 eV in a change between two junctions, which beats predicting no change (0.73 eV) only through one of the five. Two barriers calculated as 1.1 eV were measured as 0.16 and 0.30 eV, and one calculated as −0.54 eV as 0.15 eV. HSE06, which hadn't been chosen beforehand, did better on the same five, with 0.37 eV in a value and 0.16 eV in a change. The barrier for electrons did worse than predicting no change, with a mean error of 1.2 eV on six junctions, whose values were derived from valence offsets and gaps, or from tunnelling fits that their authors call underestimates (Kim et al., 2017 and 2019; Cho et al., 2021). Alloys and the gaps are unchecked.", "properties": {"barrier for holes": {"bar": "missed, with too few cases, an error in a change of 0.43 eV, against a bar of 0.35 and 0.73 for predicting no change, and an error in a value of 0.58 eV, against a bar of 0.17", "least_change_taken_as_resolved": "0.75 eV"}}, "failed": {"barrier for electrons": "an error in a change of 0.83 eV, against a bar of 0.13 and 0.27 for predicting no change"}}, "warnings": "An alloy is one small ordered cell, the interfaces are undoped, and the atoms don't vibrate. Whether a layer could be grown, or would relax its strain, separate or take another structure, is untested. Each bulk layer keeps a centre of inversion, so a ferroelectric is calculated unpolarised. The superlattice's free planes can polarise. In five junctions with a titanate, barring their moves in the plane changed the r²SCAN line-up by up to 0.05 eV. Relaxed in the DFT code's r²SCAN, eleven alloys' lattice constants lay from 0.1% below to 0.8% above the interpolated ones, so an alloy's strains can be out by that much. Two B cations in equal amounts are in rock-salt order, whose gap may be far from a random alloy's. The layers share an AO plane at one interface and a BO₂ plane at the other, and the barriers are the mean of the two. Those planes leave no charge even where the cations' valences differ, so any electron gas is left out.", "definitions": "The barrier for electrons is the second layer's conduction edge less the first's, and that for holes is the first's valence edge less the second's. Of the four methods, the last is the result, and the only one that the check against measurements speaks of. The substrate only sets the lattice in the plane. Strain is positive under tension, against a lattice that in an alloy is interpolated linearly between calculated ones.", "barriers_from_the_first_layer_into_the_second_eV": {"r²SCAN": {"electrons": 4.057, "holes": -1.191}, "HSE06": {"electrons": 4.099, "holes": -1.059}, "dielectric-dependent hybrid": {"electrons": 4.133, "holes": -1.017}, "that hybrid with spin–orbit coupling": {"electrons": 4.126, "holes": -1.191}}, "calculated_alignment": "staggered (type II)", "layers": [{"material": "BaSnO₃", "is_an_ordered_model_of_an_alloy": false, "strains_along_the_cell_vectors_in_the_plane_percent": [-1.87, -1.87], "principal_strains_in_the_plane_percent": [-1.87, -1.87], "strain_along_the_growth_percent": 1.25, "mean_bonds_A": {"Sn–O": 2.048}, "mean_B_O_B_angles_degrees": {"in the plane": 179.6, "across the plane": 179.9}, "electronic_permittivity_r2scan": 4.26, "share_of_exact_exchange": 0.235, "orbitals_of_the_edges_r2scan": {"valence": {"O 2p": 1.0}, "conduction": {"O 2s": 0.27, "Sn 5s": 0.679, "Ba 5s": 0.007, "Ba 6s": 0.043}}, "gap_eV": {"r²SCAN": 1.886, "HSE06": 2.855, "dielectric-dependent hybrid": 3.425, "that hybrid with spin–orbit coupling": 3.431}, "structure_before_relaxing_A": {"symbols": ["O", "O", "O", "O", "O", "O", "O", "O", "O", "O", "O", "O", "Sn", "Sn", "Sn", "Sn", "Ba", "Ba", "Ba", "Ba"], "cell": [[5.733, 0.0, 0.0], [0.0, 5.733, 0.0], [0.0, 0.0, 8.355895]], "positions": [[1.289925, 1.576575, -0.208893], [4.156425, 1.289925, 0.208893], [1.576575, 4.443075, -0.208893], [4.443075, 4.156425, 0.208893], [0.286656, 0.0, 2.088974], [2.579844, 2.8665, 2.088974], [1.289925, 1.576575, 4.386841], [4.156425, 1.289925, 3.969054], [1.576575, 4.443075, 4.386841], [4.443075, 4.156425, 3.969054], [-0.286656, 0.0, 6.266921], [3.153156, 2.8665, 6.266921], [0.0, 0.0, 0.0], [2.8665, 2.8665, 0.0], [0.0, 0.0, 4.177947], [2.8665, 2.8665, 4.177947], [2.8665, 0.0, 2.088974], [0.0, 2.8665, 2.088974], [2.8665, 0.0, 6.266921], [0.0, 2.8665, 6.266921]]}, "structure_after_relaxing_A": {"symbols": ["O", "O", "O", "O", "O", "O", "O", "O", "O", "O", "O", "O", "Sn", "Sn", "Sn", "Sn", "Ba", "Ba", "Ba", "Ba"], "cell": [[5.733, 0.0, 0.0], [0.0, 5.733, 0.0], [0.0, 0.0, 8.364863]], "positions": [[1.428089, 1.438419, 8.362634], [4.294589, 1.428081, 0.002229], [1.438411, 4.304919, 8.362634], [4.304911, 4.294581, 0.002229], [0.002703, 1.4e-05, 2.091216], [2.863797, 2.866514, 2.091216], [1.428089, 1.438419, 4.18466], [4.294589, 1.428081, 4.180202], [1.438411, 4.304919, 4.18466], [4.304911, 4.294581, 4.180202], [5.730297, -1.4e-05, 6.273647], [2.869203, 2.866486, 6.273647], [0.0, 0.0, -0.0], [2.8665, 2.8665, -0.0], [0.0, 0.0, 4.182431], [2.8665, 2.8665, 4.182431], [2.866729, 6.8e-05, 2.091216], [-0.000229, 2.866568, 2.091216], [2.866271, -6.8e-05, 6.273647], [0.000229, 2.866432, 6.273647]]}}, {"material": "YLuO₃", "is_an_ordered_model_of_an_alloy": false, "strains_along_the_cell_vectors_in_the_plane_percent": [-0.36, -0.36], "principal_strains_in_the_plane_percent": [-0.36, -0.36], "strain_along_the_growth_percent": 1.09, "mean_bonds_A": {"Lu–O": 2.207}, "warning": "The spin–orbit shift of a valence edge with Lu 4f in it is r²SCAN's, and is too large. In LaLuO₃ the DFT code gives 0.21 eV in r²SCAN, and 0.04 eV in the hybrid itself.", "mean_B_O_B_angles_degrees": {"in the plane": 136.7, "across the plane": 131.0}, "electronic_permittivity_r2scan": 4.13, "share_of_exact_exchange": 0.242, "orbitals_of_the_edges_r2scan": {"valence": {"O 2p": 0.739, "Lu 5p": 0.007, "Lu 4f": 0.253}, "conduction": {"O 2s": 0.213, "O 2p": 0.028, "Lu 5s": 0.011, "Lu 6s": 0.172, "Lu 5d": 0.045, "Y 4s": 0.011, "Y 5s": 0.331, "Y 4d": 0.188}}, "gap_eV": {"r²SCAN": 4.752, "HSE06": 5.895, "dielectric-dependent hybrid": 6.542, "that hybrid with spin–orbit coupling": 6.366}, "structure_before_relaxing_A": {"symbols": ["O", "O", "O", "O", "O", "O", "O", "O", "O", "O", "O", "O", "Lu", "Lu", "Lu", "Lu", "Y", "Y", "Y", "Y"], "cell": [[5.733, 0.0, 0.0], [0.0, 5.733, 0.0], [0.0, 0.0, 8.15487]], "positions": [[1.289925, 1.576575, -0.203881], [4.156425, 1.289925, 0.203881], [1.576575, 4.443075, -0.203881], [4.443075, 4.156425, 0.203881], [0.286636, 0.0, 2.038718], [2.579864, 2.8665, 2.038718], [1.289925, 1.576575, 4.281317], [4.156425, 1.289925, 3.873554], [1.576575, 4.443075, 4.281317], [4.443075, 4.156425, 3.873554], [-0.286636, 0.0, 6.116153], [3.153136, 2.8665, 6.116153], [0.0, 0.0, 0.0], [2.8665, 2.8665, 0.0], [0.0, 0.0, 4.077435], [2.8665, 2.8665, 4.077435], [2.8665, 0.0, 2.038718], [0.0, 2.8665, 2.038718], [2.8665, 0.0, 6.116153], [0.0, 2.8665, 6.116153]]}, "structure_after_relaxing_A": {"symbols": ["O", "O", "O", "O", "O", "O", "O", "O", "O", "O", "O", "O", "Lu", "Lu", "Lu", "Lu", "Y", "Y", "Y", "Y"], "cell": [[5.733, 0.0, 0.0], [0.0, 5.733, 0.0], [0.0, 0.0, 8.225601]], "positions": [[1.081361, 1.787915, 7.595561], [3.947861, 1.078585, 0.63004], [1.785139, 4.654415, 7.595561], [4.651639, 3.945085, 0.63004], [0.832596, 0.429999, 2.0564], [2.033904, 3.296499, 2.0564], [1.081361, 1.787915, 4.742841], [3.947861, 1.078585, 3.48276], [1.785139, 4.654415, 4.742841], [4.651639, 3.945085, 3.48276], [4.900404, -0.429999, 6.169201], [3.699096, 2.436501, 6.169201], [0.0, 0.0, -0.0], [2.8665, 2.8665, -0.0], [0.0, 0.0, 4.112801], [2.8665, 2.8665, 4.112801], [2.962374, -0.295926, 2.0564], [-0.095874, 2.570574, 2.0564], [2.770626, 0.295926, 6.169201], [0.095874, 3.162426, 6.169201]]}}], "superlattice": {"thicknesses_A": {"BaSnO₃": 23.0, "YLuO₃": 26.7}, "atoms_held": [1, 3, 6, 8, 11, 14, 17, 20, 23, 26, 29, 31, 34, 36, 39, 42, 45, 48, 51, 53, 56, 59, 63, 66, 70, 73, 76, 79, 82, 85, 89, 92, 95, 98, 102, 105, 108, 111, 115, 118], "structure_before_relaxing_A": {"symbols": ["O", "O", "O", "O", "O", "O", "O", "O", "O", "O", "O", "O", "O", "O", "O", "O", "O", "O", "O", "O", "O", "O", "O", "O", "O", "O", "O", "O", "O", "O", "O", "O", "O", "Sn", "Sn", "Sn", "Sn", "Sn", "Sn", "Sn", "Sn", "Sn", "Sn", "Sn", "Ba", "Ba", "Ba", "Ba", "Ba", "Ba", "Ba", "Ba", "Ba", "Ba", "Ba", "O", "O", "O", "O", "O", "O", "O", "O", "O", "O", "O", "O", "O", "O", "O", "O", "O", "O", "O", "O", "O", "O", "O", "O", "O", "O", "O", "O", "O", "O", "O", "O", "O", "O", "O", "O", "O", "O", "O", "Lu", "Lu", "Lu", "Lu", "Lu", "Lu", "Lu", "Lu", "Lu", "Lu", "Lu", "Lu", "Lu", "Y", "Y", "Y", "Y", "Y", "Y", "Y", "Y", "Y", "Y", "Y", "Y", "Y"], "cell": [[5.733, 0.0, 0.0], [0.0, 5.733, 0.0], [0.0, 0.0, 49.736576]], "positions": [[1.428089, 1.438419, 49.734348], [1.428089, 1.438419, 8.362634], [1.428089, 1.438419, 16.727497], [4.294589, 1.428081, 8.367092], [4.294589, 1.428081, 16.731955], [1.438411, 4.304919, 49.734348], [1.438411, 4.304919, 8.362634], [1.438411, 4.304919, 16.727497], [4.304911, 4.294581, 8.367092], [4.304911, 4.294581, 16.731955], [0.002703, 1.4e-05, 2.091216], [0.002703, 1.4e-05, 10.456079], [0.002703, 1.4e-05, 18.820942], [2.863797, 2.866514, 2.091216], [2.863797, 2.866514, 10.456079], [2.863797, 2.866514, 18.820942], [1.428089, 1.438419, 4.18466], [1.428089, 1.438419, 12.549523], [1.428089, 1.438419, 20.914386], [4.294589, 1.428081, 4.180202], [4.294589, 1.428081, 12.545065], [4.294589, 1.428081, 20.909928], [1.438411, 4.304919, 4.18466], [1.438411, 4.304919, 12.549523], [1.438411, 4.304919, 20.914386], [4.304911, 4.294581, 4.180202], [4.304911, 4.294581, 12.545065], [4.304911, 4.294581, 20.909928], [5.730297, 5.732986, 6.273647], [5.730297, 5.732986, 14.63851], [2.869203, 2.866486, 6.273647], [2.869203, 2.866486, 14.63851], [2.869203, 2.866486, 23.003373], [-0.0, -0.0, 0.0], [-0.0, -0.0, 8.364863], [-0.0, -0.0, 16.729726], [2.8665, 2.8665, 8.364863], [2.8665, 2.8665, 16.729726], [-0.0, -0.0, 4.182431], [-0.0, -0.0, 12.547294], [-0.0, -0.0, 20.912157], [2.8665, 2.8665, 4.182431], [2.8665, 2.8665, 12.547294], [2.8665, 2.8665, 20.912157], [2.866729, 6.8e-05, 2.091216], [2.866729, 6.8e-05, 10.456079], [2.866729, 6.8e-05, 18.820942], [5.732771, 2.866568, 2.091216], [5.732771, 2.866568, 10.456079], [5.732771, 2.866568, 18.820942], [2.866271, 5.732932, 6.273647], [2.866271, 5.732932, 14.63851], [0.000229, 2.866432, 6.273647], [0.000229, 2.866432, 14.63851], [0.000229, 2.866432, 23.003373], [1.081361, 1.787915, 24.429733], [1.081361, 1.787915, 32.655334], [1.081361, 1.787915, 40.880935], [3.947861, 1.078585, 25.689813], [3.947861, 1.078585, 33.915414], [3.947861, 1.078585, 42.141015], [3.947861, 1.078585, 0.63004], [1.785139, 4.654415, 24.429733], [1.785139, 4.654415, 32.655334], [1.785139, 4.654415, 40.880935], [4.651639, 3.945085, 25.689813], [4.651639, 3.945085, 33.915414], [4.651639, 3.945085, 42.141015], [4.651639, 3.945085, 0.63004], [0.832596, 0.429999, 27.116173], [0.832596, 0.429999, 35.341774], [0.832596, 0.429999, 43.567375], [2.033904, 3.296499, 27.116173], [2.033904, 3.296499, 35.341774], [2.033904, 3.296499, 43.567375], [1.081361, 1.787915, 29.802614], [1.081361, 1.787915, 38.028215], [1.081361, 1.787915, 46.253816], [3.947861, 1.078585, 28.542533], [3.947861, 1.078585, 36.768134], [3.947861, 1.078585, 44.993735], [1.785139, 4.654415, 29.802614], [1.785139, 4.654415, 38.028215], [1.785139, 4.654415, 46.253816], [4.651639, 3.945085, 28.542533], [4.651639, 3.945085, 36.768134], [4.651639, 3.945085, 44.993735], [4.900404, 5.303001, 23.003373], [4.900404, 5.303001, 31.228974], [4.900404, 5.303001, 39.454575], [4.900404, 5.303001, 47.680176], [3.699096, 2.436501, 31.228974], [3.699096, 2.436501, 39.454575], [3.699096, 2.436501, 47.680176], [-0.0, -0.0, 25.059773], [-0.0, -0.0, 33.285374], [-0.0, -0.0, 41.510975], [2.8665, 2.8665, 25.059773], [2.8665, 2.8665, 33.285374], [2.8665, 2.8665, 41.510975], [2.8665, 2.8665, -0.0], [-0.0, -0.0, 29.172574], [-0.0, -0.0, 37.398175], [-0.0, -0.0, 45.623776], [2.8665, 2.8665, 29.172574], [2.8665, 2.8665, 37.398175], [2.8665, 2.8665, 45.623776], [2.962374, 5.437074, 27.116173], [2.962374, 5.437074, 35.341774], [2.962374, 5.437074, 43.567375], [5.637126, 2.570574, 27.116173], [5.637126, 2.570574, 35.341774], [5.637126, 2.570574, 43.567375], [2.770626, 0.295926, 23.003373], [2.770626, 0.295926, 31.228974], [2.770626, 0.295926, 39.454575], [2.770626, 0.295926, 47.680176], [0.095874, 3.162426, 31.228974], [0.095874, 3.162426, 39.454575], [0.095874, 3.162426, 47.680176]]}, "structure_after_relaxing_A": {"symbols": ["O", "O", "O", "O", "O", "O", "O", "O", "O", "O", "O", "O", "O", "O", "O", "O", "O", "O", "O", "O", "O", "O", "O", "O", "O", "O", "O", "O", "O", "O", "O", "O", "O", "Sn", "Sn", "Sn", "Sn", "Sn", "Sn", "Sn", "Sn", "Sn", "Sn", "Sn", "Ba", "Ba", "Ba", "Ba", "Ba", "Ba", "Ba", "Ba", "Ba", "Ba", "Ba", "O", "O", "O", "O", "O", "O", "O", "O", "O", "O", "O", "O", "O", "O", "O", "O", "O", "O", "O", "O", "O", "O", "O", "O", "O", "O", "O", "O", "O", "O", "O", "O", "O", "O", "O", "O", "O", "O", "O", "Lu", "Lu", "Lu", "Lu", "Lu", "Lu", "Lu", "Lu", "Lu", "Lu", "Lu", "Lu", "Lu", "Y", "Y", "Y", "Y", "Y", "Y", "Y", "Y", "Y", "Y", "Y", "Y", "Y"], "cell": [[5.733, 0.0, 0.0], [0.0, 5.733, 0.0], [0.0, 0.0, 49.736576]], "positions": [[1.076701, 1.641172, 49.24142], [1.428089, 1.438419, 8.362634], [1.454133, 1.392857, 16.695794], [4.294589, 1.428081, 8.367092], [4.315689, 1.45658, 16.785456], [1.626774, 4.611189, 49.205758], [1.438411, 4.304919, 8.362634], [1.380966, 4.254053, 16.661976], [4.304911, 4.294581, 8.367092], [4.256644, 4.321855, 16.751632], [0.136109, 0.008481, 2.051669], [0.002703, 1.4e-05, 10.456079], [0.103891, -0.051541, 18.818573], [2.754812, 2.858212, 2.134618], [2.863797, 2.866514, 10.456079], [2.715872, 2.916554, 18.819979], [1.47828, 1.356227, 4.26654], [1.428089, 1.438419, 12.549523], [1.283892, 1.562826, 20.994573], [4.333404, 1.432245, 4.156868], [4.294589, 1.428081, 12.545065], [4.110176, 1.273333, 20.706999], [1.380719, 4.230574, 4.261395], [1.438411, 4.304919, 12.549523], [1.668381, 4.567321, 21.218029], [4.276061, 4.307715, 4.154693], [4.304911, 4.294581, 12.545065], [4.41713, 4.168015, 20.763131], [5.701382, 5.721163, 6.284867], [5.730297, 5.732986, 14.63851], [2.898131, 2.856606, 6.279331], [2.869203, 2.866486, 14.63851], [3.029778, 2.493389, 22.910501], [-0.094736, -0.011285, -0.10273], [0.0, 0.0, 8.364863], [-0.003154, -0.012089, 16.723237], [2.8665, 2.8665, 8.364863], [2.842139, 2.864405, 16.72203], [0.009208, -0.025723, 4.184651], [0.0, 0.0, 12.547294], [-0.030619, 0.013298, 20.909227], [2.858925, 2.841027, 4.190696], [2.8665, 2.8665, 12.547294], [2.855987, 2.884231, 20.904662], [2.857635, -0.051623, 2.175341], [2.866729, 6.8e-05, 10.456079], [2.849582, -0.014069, 18.786338], [5.741001, 2.802974, 2.166314], [5.732771, 2.866568, 10.456079], [5.691511, 2.834076, 18.779415], [2.868055, 5.718161, 6.284294], [2.866271, 5.732932, 14.63851], [-0.000743, 2.851742, 6.283199], [0.000229, 2.866432, 14.63851], [-0.000626, 2.99553, 22.987466], [0.905337, 1.995878, 24.979559], [1.081361, 1.787915, 32.655334], [1.077249, 1.797442, 40.87984], [3.981468, 1.12941, 25.492539], [3.947861, 1.078585, 33.915414], [3.983753, 1.127913, 42.150114], [3.888302, 0.948065, 0.100773], [1.988203, 4.854195, 24.38472], [1.785139, 4.654415, 32.655334], [1.775089, 4.657646, 40.869431], [4.600754, 4.062317, 25.669617], [4.651639, 3.945085, 33.915414], [4.598486, 4.005192, 42.172679], [4.765886, 3.897386, 0.101495], [0.909841, 0.395876, 27.159238], [0.832596, 0.429999, 35.341774], [0.885335, 0.469382, 43.561455], [2.066961, 3.387126, 27.147844], [2.033904, 3.296499, 35.341774], [1.988187, 3.330615, 43.562304], [1.179943, 1.768173, 29.839477], [1.081361, 1.787915, 38.028215], [1.11162, 1.768476, 46.366565], [4.073952, 1.192288, 28.402439], [3.947861, 1.078585, 36.768134], [4.019968, 1.142773, 44.947611], [1.770387, 4.626468, 29.872268], [1.785139, 4.654415, 38.028215], [1.812248, 4.666534, 46.304072], [4.652262, 4.03417, 28.47959], [4.651639, 3.945085, 36.768134], [4.626846, 3.99091, 44.993717], [5.213368, 5.769771, 22.917468], [4.898095, 5.314878, 31.225493], [4.900404, 5.303001, 39.454575], [4.980052, 5.386887, 47.633621], [3.741742, 2.441953, 31.225019], [3.699096, 2.436501, 39.454575], [3.633718, 2.492747, 47.611645], [0.152148, 0.007874, 25.136427], [0.0, 0.0, 33.285374], [0.014992, 0.011677, 41.510845], [2.800157, 2.904127, 25.138658], [2.8665, 2.8665, 33.285374], [2.845427, 2.878725, 41.51258], [2.922692, 2.886604, -0.058494], [0.044636, 0.026378, 29.169971], [0.0, 0.0, 37.398175], [0.062848, 0.013171, 45.591197], [2.923114, 2.910307, 29.169044], [2.8665, 2.8665, 37.398175], [2.822197, 2.875861, 45.594731], [3.095245, 5.478677, 27.041054], [2.962374, 5.437074, 35.341774], [3.022022, 5.446759, 43.565815], [5.682243, 2.586191, 27.040955], [5.637126, 2.570574, 35.341774], [5.577165, 2.579242, 43.557545], [2.986685, 0.23734, 22.850538], [2.762205, 0.314188, 31.24705], [2.770626, 0.295926, 39.454575], [2.773867, 0.333559, 47.74311], [0.147315, 3.183273, 31.215347], [0.095874, 3.162426, 39.454575], [0.026491, 3.169514, 47.745923]]}}, "run_times": ["r²SCAN relaxation of a strained layer in the DFT code, 4 runs (20 atoms): 32 to 67 s each on 16 vCPUs (AMD EPYC).", "r²SCAN bands and permittivity of a strained layer in the DFT code, 2 runs (20 atoms): 76 to 91 s each on 16 vCPUs (AMD EPYC).", "r²SCAN, HSE06, dielectric-dependent hybrid and spin–orbit levels of a strained layer in the DFT code, 2 runs (20 atoms): 136 to 200 s each on 16 vCPUs (AMD EPYC).", "r²SCAN relaxation of the superlattice (120 atoms): 424 s on 16 vCPUs (AMD EPYC)."]}